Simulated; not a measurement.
{"formula": "Gd2V2O7", "space_group": "P-1", "property": "orbital make-up of the electronic states", "method": {"name": "r²SCAN+U (U = 1 eV on V), with Löwdin's projections of the states", "program": "our DFT code", "known_error": "In our tests on eleven compounds of Cr to Ni, VASP's U, which acts on other orbitals than our DFT code's, gave the d states 1 to 9 points more of the valence edge, in one made the lowest empty state another band's, and moved the d states' centre up by up to 0.4 eV and the anion's p down by up to 0.6 in the five where those were compared, while another choice of orbitals often changes a share by 10 to 60% of itself."}, "notes": ["Our DFT code projects the states on free atoms' orbitals, made orthogonal by Löwdin's method, and our own script averages over energy, so counts and shares are approximate.", "A shell's centre is the mean energy of the middle 80% of its filled states, over all its element's atoms, and its marks are the means around their 10% and 90% points. Its count includes its share of the bonds, so a formally empty shell has one too.", "What a shell has below the lowest energy that is counted, as in the 2s bands of N, O and F, is left out, so its count can be short.", "r²SCAN puts Gd's filled 4f states about 3 eV too high, and its empty ones too low.", "Energies are from the valence-band top, and states are counted down to −12 eV. A shell may have gaps between its marks, so its centre is a mean and needn't be a level. Weight in a distant band can pull a mark far out, and the centre too.", "The U lowers the filled states of the shell that it acts on and raises the empty ones, so these figures depend on its size.", "The shares of the highest filled and the lowest empty state are means over any states that are degenerate with them. Those within 0.3 eV can differ, since a flatter band nearby can outweigh that state.", "The rest of the states lies in shells that aren't named, such as most elements' outer s, or in no orbital, as between the atoms. Most metals' empty p shells aren't projected on, so their neighbours' counts and shares take in part of that weight.", "The d shell of Gd is wide enough to take in part of the neighbours' states, so its weight in the filled states can be too high.", "These states are calculated without spin–orbit coupling, which would split Gd 4f.", "The remaining notes are on the crystal's structure and ground state.", "In our tests on oxides, the gap in r²SCAN with a U missed measured ones by 0.5 eV on average, and was about as often too wide as too narrow.", "r²SCAN+U can choose the wrong magnetic order, or give one to a crystal that really has none."], "caution": "The crystal's structure or ground state is in some doubt; see the notes after the results.", "structure": {"cell": {"a": 6.733, "b": 6.869, "c": 6.933, "alpha": 87.02, "beta": 63.43, "gamma": 85.34}, "sites": [["Gd", "2i", 0.2224, 0.4093, 0.2227], ["Gd", "2i", 0.2437, 0.8452, 0.828], ["V", "2i", 0.2242, 0.9274, 0.3469], ["V", "2i", 0.3111, 0.3368, 0.7076], ["O", "2i", 0.0195, 0.8854, 0.6382], ["O", "2i", 0.1408, 0.1819, 0.9313], ["O", "2i", 0.1528, 0.4633, 0.5912], ["O", "2i", 0.2327, 0.7594, 0.1743], ["O", "2i", 0.3791, 0.5154, 0.8524], ["O", "2i", 0.403, 0.1312, 0.236], ["O", "2i", 0.4451, 0.8099, 0.445]], "relaxed_in": "r²SCAN+U (U = 1 eV on V)", "starting_structure": "a calculated one from the Alexandria database"}, "values": {"filled_shells": {"Gd 5d": {"electrons_per_atom": 1.1, "centre_eV": -4.96, "lower_mark_eV": -6.1, "upper_mark_eV": -3.2}, "Gd 4f": {"electrons_per_atom": 7.1, "centre_eV": -4.64, "lower_mark_eV": -5.1, "upper_mark_eV": -4.0}, "V 3d": {"electrons_per_atom": 3.0, "centre_eV": -4.17, "lower_mark_eV": -6.1, "upper_mark_eV": -0.3}, "O 2p": {"electrons_per_atom": 4.9, "centre_eV": -4.44, "lower_mark_eV": -6.0, "upper_mark_eV": -2.9}}, "shares_within_0.3_eV_of_the_valence_band_top_percent": {"V 3d": 68, "O 2p": 26, "Gd 5d": 3, "the rest": 2}, "shares_within_0.3_eV_of_the_conduction_band_bottom_percent": {"V 3d": 72, "O 2p": 19, "Gd 5d": 5, "Gd 4f": 1, "the rest": 3}, "shares_of_the_highest_filled_state_percent": {"V 3d": 66, "O 2p": 30, "Gd 5d": 1, "Gd 4f": 1, "the rest": 2}, "shares_of_the_lowest_empty_state_percent": {"V 3d": 75, "O 2p": 14, "Gd 5d": 6, "Gd 4f": 1, "the rest": 4}, "other_spins_edge_below_the_valence_band_top_eV": 2.51, "other_spins_edge_above_the_conduction_band_bottom_eV": 0.63, "top_and_bottom_have_opposite_spins": false}, "ground_state": {"method": "r²SCAN+U", "program": "our DFT code", "energy_above_hull_meV_per_atom": 80, "magnetic_order": "ferrimagnetic", "kind_of_order_is_decided_in_this_method": false}, "notes_on_the_results": {"notes": ["The remaining notes are on the crystal's structure and ground state.", "Another structure of this formula, one from the Materials Project in space group Fd-3m, lies 18 meV per atom below the crystal.", "The magnetic order is undecided, since the lowest states are too close to rank with confidence.", "The gap depends on the order: in r²SCAN+U and on the same k-points, another state, with opposed spins and no net moment, has a gap that is 0.12 eV wider.", "The electrons with a U may settle in several states, and this is the lowest that a search found in this cell."]}, "run_times": {"this_property": ["Our DFT code, r²SCAN+U single point with density of states (22 atoms, 4×4×4 k-mesh, 648-point k-mesh for the density of states, spin-polarised): 5.7 min on 16 vCPUs (AMD EPYC)."]}}